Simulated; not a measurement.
{"material": "amorphous SiO₂/largely crystalline HfO₂ with an oxide layer of 50% Dy and 50% Gd, at 3.6×10¹⁴ cations/cm²", "family": "thinner and thicker dipole layers between amorphous silica and largely crystalline hafnia", "design": {"dopant": "Dy", "codopant": "Gd", "share": 50, "cations": 4}, "added_cations_1e14_per_cm2": {"Dy": 1.81, "Gd": 1.81}, "method": "Learned potentials made this structure. NEP89 quenched the two films, and PET-MAD relaxed them, and then, with every mass set to 25 u, melted the middle of the stack at 5000 K, held it at 3200 K for 4.5 ps, cooled it to 1400 K in 9 ps and then to 100 K, and relaxed it. r²SCAN in VASP at 420 eV (PAW, Γ point, dipole correction) then relaxed it for up to 12 steps, towards 0.12 eV/Å. Atoms tagged 0 stayed where the potentials put them, and those tagged 2 moved as one body. A threshold shift is the vacuum step of a blank, which is the same stack with a layer of HfO₂, less this stack's. The learned potential is poor for open 4f shells, so it melted Y in place of Dy, and only the DFT relaxation tells the two apart. There Dy is trivalent, with its 4f electrons held in the core, so their levels are left out of the gap. The learned potential is poor for open 4f shells, so it melted Y in place of Gd, and only the DFT relaxation tells the two apart. There Gd is trivalent, with its 4f electrons held in the core, so their levels are left out of the gap. Our DFT code has no PAW file of Eu, Gd or Yb with 4f in the core, so VASP calculated these cells. The undoped ones are our DFT code's. The blank's layer has as many cations as this one. What HSE06 adds to the blank is taken from a blank with eight. No cell was tested for whether bonds still join the silica to the hafnia.", "check_against_measurements": "At this dose the method failed its check. With La, Al and Y, mean shifts from the blank were 0.165 V off, where predicting no shift gives 0.166, though the three came out in the measured order. From the stack with no layer, which wasn't the check's zero, they were 0.05 V off. The measured values were interpolated or scaled from other doses, and the other elements and quantities are unchecked at this one. Measured with Dy alone, in other stacks: about −0.25 V from a 1 nm cap, of which an unknown share reached the interface (Van Elshocht et al., Journal of Vacuum Science and Technology B 27, 209, 2009). Measured with Gd alone, in other stacks: about −0.35 V from a cap of unknown dose, though +0.11 V without the gate's silicon overlayer (Caraveo-Frescas et al., Applied Physics Letters, 2012).", "limits": "There is no silicon channel, gate metal or fixed charge, and the layer was put at the interface by hand. The potentials have no explicit long-range electrostatics. PET-MAD's energies favour large dipoles more than r²SCAN's do, so it probably exaggerates differences between layers. The slab's free faces can set its gap. The melt's height is fixed by an assumed volume for each oxide, which the added thickness mostly repeats.", "note": "This is one small glass. Its step scatters from glass to glass by 0.6 to 1.2 V, depending on the layer, so only the mean of many is a prediction. A state's shares are of its weight inside VASP's PAW spheres, and another division would give other shares.", "caution": "Some of these results are doubtful; see the notes after them.", "zero_of_the_shifts": "The blank only adds HfO₂ to HfO₂, which should shift nothing, yet its vacuum step lies 0.21 ± 0.05 V from that of the stack with no layer, for an unknown cause. So the zero of these shifts is unsure by about that much, and those from the blank were mostly more negative than the measured ones.", "threshold_shift_of_all_cells_V": {"mean": -0.305, "standard_error": 0.072, "cells": 127, "mean_from_the_stack_with_no_layer": -0.09}, "r2SCAN": {"vacuum_step_hafnia_less_silica_eV": -1.972, "slab_gap_eV": 3.488, "highest_filled_state_shares": {"Si": 0.01, "O": 0.94, "Hf": 0.0, "Gd": 0.01, "Dy": 0.04}, "lowest_empty_state_shares": {"Si": 0.0, "O": 0.15, "Hf": 0.85, "Gd": 0.0, "Dy": 0.0}, "threshold_shift_V": 0.26, "largest_force_left_eV_per_angstrom": 1.3, "dopants": {"Dy": {"effective_coordination_number": 4.99, "oxygen_bond_angstrom": 2.237, "share_of_its_oxygens_on_Si": 0.3, "share_of_its_oxygens_on_Hf": 0.6}, "Gd": {"effective_coordination_number": 5.34, "oxygen_bond_angstrom": 2.296, "share_of_its_oxygens_on_Si": 0.36, "share_of_its_oxygens_on_Hf": 0.73}}, "Si_O_Si_bridges": 43, "oxygens_on_one_Si": 10, "O_O_bonds": 0}, "structure_from_the_learned_potentials": {"cell_angstrom": [10.5, 10.5, 28.0], "elements": "Si O Si O O O O Si Si Si O Si Si O O O O O Si O O O Si Si O O Si O O Si Si O Si O O O O O Si O O Si O O O O O Si Si O O O O Si Si O O O O O O Si Si O O O O Si O Si O O O Hf Hf O Hf Hf O Hf Hf O O O O O O O O O Hf Hf Hf O O O O O O O Hf Hf Hf Hf O O O O Hf O O O Hf O O Hf O O O O O Hf O O O O O Hf O O O O Hf O Hf Hf Hf Hf O O O O O Hf Gd O O O Dy Dy O Gd O O", "tags": "1111100100001101100111010101011000010011100001010010110000011100101110112221112112112111112221111212111212121111121222121121221211121111121112211111111111", "positions_angstrom": [[6.35, 6.957, 9.642], [8.944, 4.566, 16.446], [1.4, 2.554, 10.374], [0.344, 10.104, 12.298], [7.183, 0.404, 9.814], [4.228, 0.771, 6.074], [3.615, 0.023, 8.429], [10.324, 6.316, 10.223], [8.544, 1.323, 6.19], [1.654, 8.799, 6.694], [7.317, 7.693, 6.171], [6.32, 3.353, 6.226], [0.585, 8.489, 12.229], [7.252, 3.542, 10.212], [10.498, 6.438, 8.615], [6.534, 5.991, 10.934], [10.387, 7.776, 10.943], [3.289, 8.769, 6.525], [4.272, 9.977, 7.044], [6.582, 8.475, 10.037], [2.514, 5.164, 13.195], [0.049, 7.78, 13.646], [1.027, 1.058, 5.906], [5.939, 3.08, 9.34], [3.034, 5.487, 8.091], [5.098, 2.058, 10.317], [7.544, 6.204, 6.814], [0.867, 5.439, 11.108], [8.376, 9.32, 8.054], [4.909, 1.431, 11.808], [7.73, 4.857, 11.113], [3.107, 3.1, 7.2], [0.102, 6.146, 7.036], [7.594, 2.522, 5.642], [7.888, 10.376, 5.774], [3.407, 5.717, 10.801], [9.104, 5.886, 6.507], [1.35, 9.315, 8.236], [2.294, 4.92, 11.62], [9.626, 0.213, 10.151], [8.953, 5.526, 10.301], [2.081, 4.222, 7.736], [1.308, 1.248, 7.511], [0.946, 4.78, 6.728], [2.177, 1.953, 5.127], [0.089, 2.249, 11.281], [8.712, 1.345, 7.834], [6.897, 9.758, 10.939], [7.343, 9.203, 6.774], [6.665, 4.953, 6.234], [8.959, 1.205, 12.967], [1.139, 9.95, 5.647], [5.675, 10.432, 11.827], [4.04, 5.628, 9.327], [8.544, 0.18, 8.958], [5.803, 9.532, 7.166], [6.145, 2.661, 7.705], [0.892, 7.412, 6.386], [7.179, 6.339, 8.393], [8.186, 4.741, 12.637], [1.34, 3.544, 9.057], [9.894, 0.803, 11.697], [2.012, 0.276, 8.622], [4.918, 3.121, 5.389], [2.432, 3.331, 11.361], [10.025, 1.533, 5.545], [1.892, 1.053, 9.999], [2.515, 4.555, 14.684], [4.999, 4.366, 9.208], [3.613, 2.255, 5.9], [4.82, 7.001, 9.117], [7.942, 9.356, 12.062], [2.0, 9.628, 21.024], [9.006, 7.956, 22.154], [0.267, 5.52, 20.546], [8.86, 1.245, 18.166], [8.927, 2.521, 19.899], [5.216, 2.299, 14.979], [9.015, 4.53, 21.051], [3.759, 4.657, 17.366], [5.587, 7.509, 18.24], [7.256, 6.712, 22.282], [2.174, 10.274, 17.688], [7.032, 1.09, 19.752], [5.504, 1.564, 21.728], [4.898, 8.395, 13.508], [7.453, 6.122, 18.56], [3.641, 6.241, 18.654], [5.155, 3.311, 17.043], [1.862, 7.573, 16.826], [3.747, 0.229, 21.561], [7.248, 0.228, 21.573], [5.503, 7.965, 22.148], [10.333, 10.199, 15.885], [3.733, 1.358, 19.829], [7.135, 2.477, 15.795], [9.588, 7.336, 16.271], [3.758, 9.151, 22.864], [5.225, 8.387, 16.371], [9.006, 1.56, 21.744], [0.639, 8.44, 15.481], [0.287, 4.174, 17.148], [3.948, 9.918, 16.626], [3.767, 5.523, 20.544], [5.295, 0.622, 17.482], [2.005, 1.564, 21.726], [4.731, 0.38, 14.884], [1.995, 7.058, 20.347], [0.288, 0.482, 17.693], [4.012, 8.81, 18.544], [3.407, 5.603, 15.574], [6.676, 4.962, 15.004], [2.081, 2.691, 19.928], [5.517, 4.537, 21.041], [5.561, 2.318, 13.021], [0.246, 0.226, 21.571], [5.497, 7.057, 20.342], [3.756, 6.71, 22.285], [3.465, 0.891, 12.286], [0.252, 9.146, 22.873], [0.025, 8.95, 18.505], [7.185, 0.16, 17.64], [7.246, 9.149, 22.873], [2.201, 8.395, 12.261], [2.016, 4.534, 21.043], [0.257, 6.706, 22.291], [7.249, 3.579, 19.294], [7.271, 5.521, 20.544], [0.11, 3.556, 19.376], [7.683, 10.418, 15.744], [3.888, 3.763, 19.451], [5.505, 9.629, 21.012], [3.412, 9.621, 13.232], [0.103, 5.971, 18.536], [6.976, 4.338, 16.826], [9.12, 7.434, 18.204], [5.478, 2.578, 20.012], [2.002, 7.96, 22.153], [1.015, 4.615, 15.315], [5.531, 5.87, 17.07], [0.474, 1.134, 19.715], [9.009, 7.053, 20.346], [9.0, 9.624, 21.027], [2.073, 8.252, 18.594], [5.327, 6.712, 14.86], [2.12, 3.587, 17.84], [0.136, 2.234, 16.62], [7.324, 7.494, 14.438], [6.834, 9.476, 13.905], [9.036, 1.537, 15.074], [7.345, 8.74, 18.262], [8.692, 5.933, 14.377], [3.362, 3.185, 14.915], [2.497, 9.432, 15.004]]}, "structure_after_r2SCAN": {"cell_angstrom": [10.5, 10.5, 28.0], "elements": "Si O Si O O O O Si Si Si O Si Si O O O O O Si O O O Si Si O O Si O O Si Si O Si O O O O O Si O O Si O O O O O Si Si O O O O Si Si O O O O O O Si Si O O O O Si O Si O O O Hf Hf O Hf Hf O Hf Hf O O O O O O O O O Hf Hf Hf O O O O O O O Hf Hf Hf Hf O O O O Hf O O O Hf O O Hf O O O O O Hf O O O O O Hf O O O O Hf O Hf Hf Hf Hf O O O O O Hf Gd O O O Dy Dy O Gd O O", "tags": "1111100100001101100111010101011000010011100001010010110000011100101110112221112112112111112221111212111212121111121222121121221211121111121112211111111111", "positions_angstrom": [[6.377, 6.976, 9.637], [8.391, 4.927, 15.972], [1.385, 2.59, 10.347], [0.072, 10.139, 12.323], [7.256, 0.381, 9.924], [4.228, 0.771, 6.074], [3.615, 0.023, 8.429], [10.22, 6.31, 10.186], [8.544, 1.323, 6.19], [1.654, 8.799, 6.694], [7.317, 7.693, 6.171], [6.32, 3.353, 6.226], [0.255, 8.519, 12.046], [7.196, 3.476, 10.186], [10.498, 6.438, 8.615], [6.591, 5.994, 10.917], [9.942, 7.798, 10.824], [3.289, 8.769, 6.525], [4.272, 9.977, 7.044], [6.627, 8.479, 10.062], [2.582, 5.225, 13.139], [-0.263, 7.781, 13.459], [1.027, 1.058, 5.906], [5.896, 3.065, 9.295], [3.034, 5.487, 8.091], [5.041, 2.006, 10.187], [7.544, 6.204, 6.814], [0.898, 5.67, 11.115], [8.376, 9.32, 8.054], [4.799, 1.388, 11.661], [7.683, 4.753, 11.086], [3.107, 3.1, 7.2], [0.102, 6.146, 7.036], [7.594, 2.522, 5.642], [7.888, 10.376, 5.774], [3.459, 5.759, 10.794], [9.104, 5.886, 6.507], [1.35, 9.315, 8.236], [2.283, 5.005, 11.562], [9.702, 0.223, 10.067], [9.003, 5.299, 10.332], [2.081, 4.222, 7.736], [1.308, 1.248, 7.511], [0.946, 4.78, 6.728], [2.177, 1.953, 5.127], [0.077, 2.3, 11.258], [8.712, 1.345, 7.834], [6.88, 9.732, 11.023], [7.343, 9.203, 6.774], [6.665, 4.953, 6.234], [8.655, 1.344, 12.609], [1.139, 9.95, 5.647], [5.585, 10.406, 11.78], [4.057, 5.66, 9.3], [8.544, 0.18, 8.958], [5.803, 9.532, 7.166], [6.145, 2.661, 7.705], [0.892, 7.412, 6.386], [7.179, 6.339, 8.393], [7.994, 4.583, 12.651], [1.319, 3.588, 9.052], [9.79, 0.894, 11.583], [2.012, 0.276, 8.622], [4.918, 3.121, 5.389], [2.379, 3.411, 11.332], [10.025, 1.533, 5.545], [1.836, 1.087, 9.965], [2.09, 4.612, 14.581], [5.006, 4.391, 9.196], [3.613, 2.255, 5.9], [4.845, 7.033, 9.115], [7.734, 9.239, 12.275], [1.456, 9.963, 20.609], [8.462, 8.292, 21.739], [-0.277, 5.855, 20.131], [8.367, 1.39, 17.942], [8.419, 2.811, 19.518], [4.888, 2.339, 14.848], [8.471, 4.865, 20.636], [3.319, 4.71, 17.145], [5.084, 7.705, 17.748], [6.713, 7.046, 21.867], [1.653, 10.576, 17.261], [6.406, 1.407, 19.314], [4.96, 1.899, 21.314], [4.437, 8.305, 13.149], [6.895, 6.448, 18.17], [3.2, 6.43, 18.22], [4.85, 3.454, 17.425], [1.334, 7.922, 16.541], [3.203, 0.564, 21.146], [6.704, 0.563, 21.158], [4.959, 8.3, 21.733], [9.877, 10.535, 15.482], [3.178, 1.664, 19.425], [6.718, 2.456, 15.932], [9.093, 7.71, 15.918], [3.214, 9.486, 22.449], [4.655, 8.453, 15.892], [8.463, 1.895, 21.329], [0.188, 8.756, 15.171], [-0.263, 4.404, 16.775], [3.4, 10.024, 16.158], [3.223, 5.858, 20.129], [4.7, 0.941, 16.772], [1.462, 1.899, 21.311], [4.251, 0.394, 14.42], [1.451, 7.393, 19.932], [-0.25, 0.77, 17.335], [3.523, 9.062, 18.092], [2.651, 5.82, 15.559], [5.628, 4.311, 14.73], [1.517, 2.985, 19.579], [4.973, 4.872, 20.626], [5.315, 2.288, 12.924], [-0.298, 0.561, 21.156], [4.953, 7.392, 19.927], [3.212, 7.044, 21.87], [3.302, 0.856, 11.914], [-0.292, 9.481, 22.458], [-0.512, 9.273, 18.145], [6.625, 0.572, 17.249], [6.702, 9.484, 22.458], [1.853, 8.397, 11.898], [1.472, 4.869, 20.628], [-0.287, 7.041, 21.876], [6.817, 3.918, 18.955], [6.728, 5.856, 20.129], [-0.436, 3.858, 18.975], [7.199, 10.592, 15.391], [3.238, 4.061, 19.198], [4.961, 9.964, 20.597], [3.065, 9.638, 12.879], [-0.52, 6.236, 18.126], [6.504, 4.493, 16.573], [8.54, 7.796, 17.826], [4.935, 2.931, 19.546], [1.458, 8.295, 21.738], [0.489, 4.579, 14.858], [5.05, 5.959, 16.651], [-0.024, 1.445, 19.332], [8.465, 7.388, 19.931], [8.456, 9.959, 20.612], [1.558, 8.68, 18.267], [4.652, 6.44, 14.385], [1.561, 3.819, 17.477], [-0.556, 2.524, 16.328], [6.716, 7.195, 14.384], [6.291, 9.281, 13.918], [8.514, 1.713, 14.68], [6.784, 9.044, 17.776], [8.559, 6.185, 14.064], [3.059, 3.351, 15.107], [2.028, 9.553, 14.589]]}, "notes_on_the_results": {"known_limit": "Where our DFT code holds a lanthanide's 4f shell in the core, it uses pslibrary's PAW files with an added f projector. That projector was set by agreement with VASP, so a repeat in VASP isn't wholly independent. "}, "run_times": ["melt and quench of 2 cells with the learned potential PET-MAD, 64 runs (154 atoms): 1,922 to 4,210 s each on 4 vCPUs (AMD EPYC, Intel Xeon).", "r²SCAN relaxation in VASP, 128 runs (154 atoms): 624 to 10,352 s each on 16 vCPUs (AMD EPYC, Intel Xeon).", "HSE06 single point in VASP, 4 runs (154 atoms): 999 to 1,909 s each on 16 vCPUs (AMD EPYC, Intel Xeon)."]}